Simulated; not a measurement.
{"formula": "Sc7AsS5", "space_group": "Cmcm", "property": "Bader charges", "method": {"name": "r²SCAN, with Bader's analysis of the density", "program": "our DFT code", "known_error": "In our tests on over 100 crystals, our DFT code's and VASP's mean charges of an element differed by 0.01 e in the median, and by about 0.3 e at most, in perchlorates, where our DFT code's match a calculation with all the electrons."}, "notes": ["Sites are numbered by element in the order of the structure's list, and are given only where an element's atoms differ by 0.05 e or more.", "A Bader charge is not an oxidation state: in a salt it's usually smaller, and in an alloy it also counts how the atoms share the space.", "Our own script averages the atoms' charges, and gives any maximum of the density on a bond between two like atoms of a non-metal or metalloid to those atoms.", "Electrons between the atoms, as in an electride, count as an atom's unless the density has a maximum there."], "caution": "The crystal's structure or ground state is in some doubt; see the notes after the results.", "structure": {"cell": {"a": 3.677, "b": 12.081, "c": 21.569}, "sites": [["Sc", "4c", 0, 0.4693, 0.25], ["Sc", "8f", 0, 0.0937, 0.6166], ["Sc", "8f", 0, 0.1853, 0.1782], ["Sc", "8f", 0, 0.3609, 0.5377], ["As", "4c", 0, 0.8072, 0.25], ["S", "4a", 0, 0, 0], ["S", "8f", 0, 0.2764, 0.0725], ["S", "8f", 0, 0.4511, 0.6436]], "relaxed_in": "r²SCAN", "starting_structure": "a calculated one from the Alexandria database"}, "values": {"mean_charges_e": {"Sc": 1.49, "As": -2.14, "S": -1.66}, "charges_of_unlike_sites_e": {"Sc1": 1.42, "Sc2": 1.56, "Sc3": 1.29, "Sc4": 1.66, "S1": -1.52, "S2": -1.67, "S3": -1.72}, "mean_basin_volumes_Å3": {"Sc": 12.0, "As": 32.3, "S": 24.7}}, "ground_state": {"method": "r²SCAN", "program": "our DFT code", "energy_above_hull_meV_per_atom": 9, "magnetic_order": "ferromagnetic", "kind_of_order_is_decided_in_this_method": false}, "notes_on_the_results": {"notes": ["The remaining notes are on the crystal's structure and ground state.", "The magnetic order is undecided, since a rougher run with opposed spins, which are slight within the atomic spheres, ended near or below parallel spins and wasn't followed up. DFT often gives a metal weak moments that the real one lacks, so this one's may not be real."]}, "run_times": {"this_property": ["Our DFT code, r²SCAN single point with Bader charges (26 atoms, 216 k-points, spin-polarised): 96 s on 16 vCPUs (AMD EPYC)."]}}